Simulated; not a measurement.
{"formula": "SrLa2Zn", "space_group": "P4mm", "property": "relaxed structure and formation energy", "method": {"name": "r²SCAN", "program": "dft", "known_error": "On alloys and other crystals with few anions or none in our tests, it missed measured formation enthalpies by 0.05 eV per atom and volumes by 1.5% on average. Its competing phases and elements may have used any of our builds. Put on one zero, their energies agreed within 0.13 meV per atom in nine of ten, but about one magnetic run in fifty ended in another state."}, "notes": ["A learned potential took the relaxation's first steps, and DFT finished it. No distortion of lower symmetry was looked for, except any that an order of spins or orbitals brings, so the crystal may be unstable against one.", "The hull is built from a list of measured and predicted phases of these elements, in the same method. Most of those were relaxed by a learned potential and then loosely by DFT, which in a few left the potential's cell as it was.", "The states at the Fermi level are averaged over about 0.1 eV.", "A label such as La1 counts that element's sites, in the structure's order.", "The formation energy is relative to fcc Sr (ferromagnetic in r²SCAN, unlike the real metal; the moments lower that metal by about 8 meV per Sr atom), double hcp La and hcp Zn.", "Our list of phases has no other structure of this formula, so none was compared."], "caution": "Some of these results are doubtful; see the notes after them.", "values": {"formation_energy_eV_per_atom": -0.099, "energy_above_hull_meV_per_atom": 82, "cohesive_energy_eV_per_atom": 2.88, "band_gap_eV": 0.0, "states_at_fermi_level_per_eV_per_atom": 0.94, "unenhanced_sommerfeld_coefficient_mJ_per_K2_per_mol_of_atoms": 2.23, "density_g_per_cm3": 5.08, "volume_Å3_per_atom": 35.21, "magnetic_order": "antiferromagnetic", "kind_of_order_is_decided_in_this_method": false, "net_moment_μB_per_formula_unit": 0.0, "dimensions_of_bonding": 3, "is_polar": true, "nearest_neighbours_Å": {"La–Zn": 3.2, "Sr–Zn": 3.38, "La–La": 3.74}, "neighbours": {"Sr": "4 Zn at 3.38 Å, 5 La (1 at 3.74 and 4 at 4.26 Å) and 4 Sr at 3.83 Å", "La1": "4 Zn at 3.20 Å, 8 La (4 at 3.74 and 4 at 3.83 Å) and 1 Sr at 3.74 Å", "La2": "8 La (4 at 3.74 and 4 at 3.83 Å) and 4 Sr at 4.26 Å", "Zn": "4 La at 3.20 Å and 4 Sr at 3.38 Å"}, "shortest_distances_of_other_pairs_Å": {"Zn–Zn": 3.83}, "lowest_mixture_of_other_formulas": [{"formula": "La2Zn", "space_group": "I4/mmm", "share_of_atoms": 0.75, "formation_energy_eV_per_atom": -0.242, "structure_is_by_analogy": true}, {"formula": "Sr", "share_of_atoms": 0.25}], "energy_above_that_mixture_meV_per_atom": 82}, "structure": {"cell": {"a": 3.826, "c": 9.621}, "sites": [["Sr", "1a", 0, 0, 0], ["La", "1a", 0, 0, 0.3892], ["La", "1b", 0.5, 0.5, 0.6581], ["Zn", "1b", 0.5, 0.5, 0.2109]], "relaxed_in": "r²SCAN", "before_relaxation": {"source": "a calculated one from the Alexandria database", "space_group": "P4mm", "cell": {"a": 3.816, "c": 9.506}, "sites": [["Sr", "1a", 0, 0, 0], ["La", "1a", 0, 0, 0.4009], ["La", "1b", 0.5, 0.5, 0.6652], ["Zn", "1b", 0.5, 0.5, 0.2164]]}}, "notes_on_the_results": {"notes": ["The magnetic order is undecided, since the lowest states are too close to rank with confidence. DFT often gives a metal weak moments that the real one lacks, so this one's may not be real.", "In its magnetic order, a distortion shifts atoms by up to 0.05 Å, which is averaged out in the structure that is given."]}, "run_times": {"relaxation_and_ground_state": ["The learned potential PET-MAD, first guess at the structure, which DFT may not use (4 atoms): 11 s on 4 vCPUs (AMD EPYC).", "r²SCAN single point, 8 runs: from 4 s (4 atoms, 256 k-points, light settings) to 26 s (8 atoms, 128 k-points, spin-polarised, light settings) on 4 vCPUs (AMD EPYC), summing to 1.8 min.", "r²SCAN single point, 2 runs (16 atoms, 64 k-points, spin-polarised, light settings): 28 to 42 s each on 16 vCPUs.", "r²SCAN relaxation, 2 runs (4 atoms, spin-polarised, 5 steps): 29 s (256 k-points) and 83 s (294 k-points) on 4 vCPUs.", "r²SCAN relaxation, 5 runs (spin-polarised): from 39 s (4 atoms, 1,440 k-points, 4 steps) to 4.3 min (16 atoms, 432 k-points, 2 steps) on 16 vCPUs, summing to 11 min.", "r²SCAN single point with band energies (16 atoms, 432 k-points, bands at 108 k-points, spin-polarised): 2.4 min on 16 vCPUs (AMD EPYC).", "Together these used 4.0 vCPU-hours."]}}